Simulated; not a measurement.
{"formula": "Mg2FeNi5B2", "space_group": "P4/mbm", "property": "electric field gradients and quadrupole couplings", "method": {"name": "r²SCAN", "program": "our DFT code", "known_error": "In our tests on 74 crystals, none a known magnet or with a U, 83 quadrupole couplings lay typically 10% from the measured ones, but small ones can be far off, and in four salts with nearly degenerate d orbitals Fe's Mössbauer splittings were mostly 1.6 to 3 times too large."}, "notes": ["The gradients are for atoms at rest. Vzz is the tensor's principal value of largest size. A coupling is the size of eQVzz/h, for the isotope's tabulated quadrupole moment Q (Stone, IAEA, INDC(NDS)-0833, 2021). A site's number counts its element's sites in the structure's order.", "The gradients are those of the magnetic state, whose order, uneven filling of the orbitals or slight distortion can give a site a gradient or an asymmetry that the structure's symmetry forbids. Where it makes a site's atoms differ, the largest is given. An NQR line leaves out the hyperfine field of that order, which would split it.", "The remaining notes are on the crystal's structure and ground state.", "r²SCAN puts the magnetic metals Cr, Fe and Co too low in energy beside many of their compounds, so one that has been made can seem unstable, most of all where that element is among its competing phases.", "r²SCAN can give a metal moments that are too large, or that the real one lacks, and can choose the wrong order."], "caution": "Some of these results are doubtful; see the notes after them.", "structure": {"cell": {"a": 8.685, "c": 2.871}, "sites": [["Mg", "4g", 0.1774, 0.6774, 0], ["Fe", "2a", 0, 0, 0], ["Ni", "2c", 0, 0.5, 0.5], ["Ni", "8j", 0.0684, 0.2227, 0.5], ["B", "4g", 0.3788, 0.8788, 0]], "relaxed_in": "r²SCAN", "starting_structure": "a calculated one from the Alexandria database"}, "values": {"sites": {"Mg": {"Vzz_1e21_V_per_m2": -0.48, "asymmetry": 0.28, "isotope": "25Mg", "quadrupole_coupling_size_MHz": 2.32, "highest_NQR_line_MHz": 0.687}, "Fe": {"Vzz_1e21_V_per_m2": 5.55, "asymmetry": 0.0}, "Ni1": {"Vzz_1e21_V_per_m2": -2.74, "asymmetry": 0.73, "isotope": "61Ni", "quadrupole_coupling_size_MHz": 10.7, "highest_NQR_line_MHz": 5.82}, "Ni2": {"Vzz_1e21_V_per_m2": -0.87, "asymmetry": 0.08, "isotope": "61Ni", "quadrupole_coupling_size_MHz": 3.39, "highest_NQR_line_MHz": 1.7}, "B": {"Vzz_1e21_V_per_m2": -0.43, "asymmetry": 0.54, "Vzz_axis": "along c", "isotope": "11B", "quadrupole_coupling_size_MHz": 0.427, "highest_NQR_line_MHz": 0.223}}}, "ground_state": {"method": "r²SCAN", "program": "our DFT code", "energy_above_hull_meV_per_atom": 45, "magnetic_order": "ferromagnetic"}, "notes_on_the_results": {"notes": ["By Löwdin's projections, B's p orbital along the axis of Vzz holds 0.99 electrons, and the two across it 1.03 each on average. These counts move charge from anions to cations, so they compare only between sites with like neighbours, and to about 0.03 electron. In our tests an imbalance of under 0.2 electron followed the gradient poorly.", "The gradient at Ni1 and Ni2 is less sure than the known error says. In our repeats of gradients over 0.3 × 10²¹ V/m² that passed our other checks, our DFT code's and VASP's sizes differed by over a quarter at 17 of 48 sites of Ni and 12 of 44 of Ir, against 4% of all others.", "At Mg, Fe, Ni1 and Ni2, a coarser mesh of k-points may change the gradient by up to a quarter, or by 0.04 × 10²¹ V/m² where it is small."]}, "run_times": {"this_property": ["Our DFT code, r²SCAN single point with electric field gradients, 2 runs (20 atoms, spin-polarised): 65 s (384 k-points) and 2.7 min (864 k-points) on 16 vCPUs (Intel Xeon).", "Our DFT code, r²SCAN single point (20 atoms, 384 k-points, spin-polarised): 1.7 min on 16 vCPUs (Intel Xeon).", "Together these used 88 vCPU-minutes."]}}